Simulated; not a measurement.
{"formula": "Ba3Sc2Bi4", "space_group": "C2/m", "property": "electric field gradients and quadrupole couplings", "method": {"name": "r²SCAN+rVV10", "program": "dft", "known_error": "In our tests on 74 crystals, 83 quadrupole couplings of various elements lay typically 10% from the measured ones, and within 25% four times in five, though small ones can be far off."}, "notes": ["The gradients are for atoms at rest. Vzz is the tensor's principal value of largest size. A coupling is the size of eQVzz/h, for the isotope's tabulated quadrupole moment Q (Stone, IAEA, INDC(NDS)-0833, 2021, and for Bi arXiv:2503.19488). A site's number counts its element's sites in the structure's order. The gradients are calculated with harder PAW data than usual, which can change the gradients at elements other than Bi by about a tenth.", "Spin–orbit coupling is left out, which can move the gradients at and beside Bi. In our tests it moved some heavy elements' by next to nothing, and Bi's in Bi₂Se₃ by over half."], "caution": "Some of these results are doubtful; see the notes after them.", "values": {"sites": {"Ba1": {"Vzz_1e21_V_per_m2": 9.88, "asymmetry": 0.1, "isotope": "137Ba", "quadrupole_coupling_size_MHz": 56.4, "highest_NQR_line_MHz": 28.2}, "Ba2": {"Vzz_1e21_V_per_m2": 1.76, "asymmetry": 0.98, "isotope": "137Ba", "quadrupole_coupling_size_MHz": 10.1, "highest_NQR_line_MHz": 5.77}, "Sc": {"Vzz_1e21_V_per_m2": -2.5, "asymmetry": 0.21, "isotope": "45Sc", "quadrupole_coupling_size_MHz": 13.3, "highest_NQR_line_MHz": 2.84}, "Bi1": {"Vzz_1e21_V_per_m2": 9.37, "asymmetry": 0.25, "Vzz_axis": "at 68° to its shortest bond (to Sc)", "isotope": "209Bi", "quadrupole_coupling_size_MHz": 95.6, "highest_NQR_line_MHz": 15.9}, "Bi2": {"Vzz_1e21_V_per_m2": 21.3, "asymmetry": 0.53, "Vzz_axis": "at 78° to its shortest bond (to Sc)", "isotope": "209Bi", "quadrupole_coupling_size_MHz": 217, "highest_NQR_line_MHz": 35.3}}}, "structure": {"cell": {"a": 18.274, "b": 4.812, "c": 8.53, "beta": 111.4}, "sites": [["Ba", "2a", 0, 0, 0], ["Ba", "4i", 0.1249, 0, 0.5463], ["Sc", "4i", 0.3258, 0, 0.0173], ["Bi", "4i", 0.217, 0, 0.2052], ["Bi", "4i", 0.4772, 0, 0.2719]], "relaxed_in": "r²SCAN+rVV10", "starting_structure": "a calculated one from the Alexandria database"}, "ground_state": {"method": "r²SCAN+rVV10", "program": "dft", "energy_above_hull_meV_per_atom": 67, "magnetic_order": "none"}, "notes_on_the_results": {"notes": ["By Löwdin's projections, Bi1's p orbital along the axis of Vzz holds 1.36 electrons, and the two across it 1.38 each on average; Bi2's p orbital along the axis of Vzz holds 1.23 electrons, and the two across it 1.33 each on average. These counts move charge from anions to cations, so they compare only between sites with like neighbours, and to about 0.03 electron. In our tests an imbalance of under 0.2 electron followed the gradient poorly.", "At Ba1, Ba2 and Sc, a coarser mesh of k-points may change the gradient by up to a quarter, or by 0.04 × 10²¹ V/m² where it is small.", "Where the asymmetry is near 1, Vzz's sign and axis say little.", "The remaining notes are on the crystal's structure and ground state.", "The ground state's bands, in r²SCAN+rVV10, touch or overlap only slightly, and that functional can close a real gap.", "Spin–orbit coupling takes the ground state's density of states at the Fermi level from 0.19 to 0.26 per eV per atom."]}, "run_times": {"this_property": ["r²SCAN+rVV10 single point with electric field gradients, 2 runs (9 atoms, 800 eV cutoff): 81 s (648 k-points) and 2.2 min (1,296 k-points) on 16 vCPUs (AMD EPYC).", "r²SCAN+rVV10 single point (9 atoms, 288 k-points): 24 s on 16 vCPUs (AMD EPYC).", "Together these used 63 vCPU-minutes."]}}